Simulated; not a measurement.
{"formula": "Ti5TaO12", "space_group": "C2/m", "property": "phonon spectrum", "method": {"name": "harmonic phonons by finite displacements in r²SCAN+U", "program": "Our DFT code for the forces and phonopy 4.13 for the interpolation, with our own scripts for the force constants and sums", "known_error": "In our tests of r²SCAN, 11 of 136 crystals with a measured structure had an imaginary mode, and in 7 crystals whose lowest mode was at 20i to 73i cm⁻¹, VASP's lay within 9 cm⁻¹ of it."}, "notes": ["The force constants are from frozen waves at 6 distinct wavevectors, on a superlattice that is at least 11 Å across.", "The zone's boundary is listed only where a wave doubles the cell.", "r²SCAN can invent an imaginary mode in a magnetic metal: in our test it gave a stable ferromagnet (hcp Co) a large one, in two programs.", "The k-points can move a metal's low modes far: in our tests a denser mesh raised one by half in one metal, and made a large imaginary one real in another.", "The spectrum is that of this magnetic state, and weak moments that the real metal lacks could hide an instability.", "The dispersion's lines are in the reciprocal axes of the conventional cell, and run from Γ up to the wave that doubles the primitive cell. A point with * is interpolated, which is least sure for the lowest branches, and can make a real mode imaginary. Without the LO–TO splitting, its longitudinal modes may be too low at ζ = 0, and any interpolated point is less sure.", "A negative frequency is an imaginary one.", "Wavevectors q are in the reciprocal axes of the conventional cell.", "The values leave out spin–orbit coupling.", "The remaining notes are on the crystal's structure and ground state.", "r²SCAN+U can choose the wrong magnetic order, or give one to a crystal that really has none.", "A U can give moments to a compound with one d electron that really has none, as it does the metal SrVO₃, and VO₂, whose ions really pair."], "caution": "Some of these results are doubtful; see the notes after them.", "structure": {"cell": {"a": 8.862, "b": 6.589, "c": 7.2, "beta": 113.13}, "sites": [["Ti", "2a", 0, 0, 0], ["Ti", "4i", 0.3377, 0, 0.328], ["Ti", "4i", 0.3432, 0, 0.8423], ["Ta", "2c", 0, 0, 0.5], ["O", "4g", 0, 0.2956, 0], ["O", "4i", 0.1025, 0, 0.2969], ["O", "4i", 0.2327, 0, 0.0382], ["O", "4i", 0.4357, 0, 0.6301], ["O", "8j", 0.1645, 0.1989, 0.6646]], "relaxed_in": "r²SCAN+U (U = 1.4 eV on Ti)", "starting_structure": "a guess, made by putting other elements into another crystal's structure, and relaxing or resizing it with learned potentials"}, "values": {"has_imaginary_modes": true, "most_imaginary_frequency_cm-1": -410, "most_imaginary_at": "q = (1/2, 1/2, 1/2)", "highest_frequency_cm-1": 841, "optical_frequencies_at_gamma_cm-1": [-365, -130, 67, 79, 83, 141, 144, 150, 192, 204, 206, 208, 222, 232, 232, 269, 278, 287, 287, 297, 300, 340, 347, 358, 360, 376, 387, 401, 402, 407, 423, 424, 433, 454, 455, 467, 468, 469, 473, 495, 508, 521, 541, 570, 576, 592, 608, 682, 728, 738, 823], "frequencies_at_zone_boundary_cm-1": {"q = (1/2, 1/2, 1/2)": [-410, 57, 69, 82, 111, 135, 156, 179, 181, 192, 192, 196, 201, 238, 243, 259, 276, 277, 282, 289, 294, 303, 307, 319, 322, 337, 339, 365, 374, 383, 392, 395, 401, 417, 423, 430, 431, 448, 457, 475, 496, 505, 509, 525, 556, 557, 572, 590, 593, 689, 710, 729, 790, 820], "q = (1, 0, 0)": [-381, -127, 48, 58, 73, 113, 121, 143, 151, 152, 207, 215, 219, 225, 249, 256, 270, 281, 286, 287, 307, 307, 312, 312, 319, 331, 341, 347, 354, 366, 369, 390, 393, 396, 404, 418, 443, 456, 461, 486, 487, 497, 520, 524, 547, 569, 575, 578, 606, 614, 725, 729, 758, 805], "q = (1/2, 1/2, 0)": [-374, 56, 73, 93, 111, 122, 144, 161, 166, 182, 188, 197, 209, 220, 226, 244, 255, 258, 261, 272, 288, 291, 305, 323, 328, 339, 345, 367, 376, 384, 385, 392, 406, 419, 436, 442, 446, 467, 474, 482, 494, 495, 535, 536, 541, 551, 560, 570, 611, 686, 690, 743, 766, 805], "q = (1, 0, 1/2)": [-325, 6, 48, 104, 107, 118, 150, 170, 174, 196, 210, 223, 231, 236, 245, 258, 265, 267, 280, 291, 298, 302, 305, 313, 323, 345, 348, 355, 358, 385, 389, 396, 402, 416, 419, 421, 429, 439, 446, 469, 487, 503, 523, 528, 536, 546, 549, 598, 613, 634, 700, 750, 768, 802], "q = (0, 0, 1/2)": [-317, -153, 49, 101, 103, 122, 131, 141, 145, 176, 187, 194, 202, 215, 222, 239, 252, 264, 264, 268, 270, 285, 289, 309, 316, 336, 363, 364, 393, 393, 407, 409, 416, 433, 435, 443, 456, 460, 464, 473, 476, 488, 490, 510, 541, 553, 578, 593, 605, 606, 705, 708, 773, 815]}, "dispersion_cm-1": {"(ζ, 0, 0)": {"ζ = 0": [-365, -130, 0, 0, 0, 67, 79, 83, 141, 144, 150, 192, 204, 206, 208, 222, 232, 232, 269, 278, 287, 287, 297, 300, 340, 347, 358, 360, 376, 387, 401, 402, 407, 423, 424, 433, 454, 455, 467, 468, 469, 473, 495, 508, 521, 541, 570, 576, 592, 608, 682, 728, 738, 823], "ζ = 1/2*": [-343, -123, -46, 67, 97, 125, 131, 152, 157, 158, 171, 214, 219, 223, 229, 232, 245, 250, 263, 270, 288, 301, 310, 311, 328, 332, 339, 353, 384, 387, 392, 416, 417, 419, 420, 439, 446, 449, 451, 480, 483, 495, 518, 525, 532, 538, 544, 568, 608, 612, 697, 714, 768, 819], "ζ = 1": [-381, -127, 48, 58, 73, 113, 121, 143, 151, 152, 207, 215, 219, 225, 249, 256, 270, 281, 286, 287, 307, 307, 312, 312, 319, 331, 341, 347, 354, 366, 369, 390, 393, 396, 404, 418, 443, 456, 461, 486, 487, 497, 520, 524, 547, 569, 575, 578, 606, 614, 725, 729, 758, 805]}, "(0, ζ, 0)": {"ζ = 0": [-365, -130, 0, 0, 0, 67, 79, 83, 141, 144, 150, 192, 204, 206, 208, 222, 232, 232, 269, 278, 287, 287, 297, 300, 340, 347, 358, 360, 376, 387, 401, 402, 407, 423, 424, 433, 454, 455, 467, 468, 469, 473, 495, 508, 521, 541, 570, 576, 592, 608, 682, 728, 738, 823], "ζ = 1/2*": [-386, -82, 45, 68, 91, 121, 140, 147, 170, 188, 193, 202, 203, 214, 219, 228, 246, 249, 268, 280, 293, 299, 306, 314, 323, 345, 351, 369, 380, 382, 386, 387, 407, 412, 424, 430, 439, 440, 464, 486, 497, 500, 535, 538, 541, 559, 567, 590, 598, 648, 713, 746, 757, 809], "ζ = 7/12*": [-386, -74, 46, 71, 83, 120, 141, 153, 178, 191, 194, 205, 206, 216, 229, 229, 241, 259, 264, 273, 292, 298, 311, 318, 328, 344, 350, 367, 375, 379, 381, 385, 403, 410, 427, 430, 436, 437, 464, 486, 499, 501, 535, 536, 544, 565, 569, 589, 598, 656, 719, 744, 760, 804], "ζ = 1": [-381, -127, 48, 58, 73, 113, 121, 143, 151, 152, 207, 215, 219, 225, 249, 256, 270, 281, 286, 287, 307, 307, 312, 312, 319, 331, 341, 347, 354, 366, 369, 390, 393, 396, 404, 418, 443, 456, 461, 486, 487, 497, 520, 524, 547, 569, 575, 578, 606, 614, 725, 729, 758, 805]}, "(0, 0, ζ)": {"ζ = 0": [-365, -130, 0, 0, 0, 67, 79, 83, 141, 144, 150, 192, 204, 206, 208, 222, 232, 232, 269, 278, 287, 287, 297, 300, 340, 347, 358, 360, 376, 387, 401, 402, 407, 423, 424, 433, 454, 455, 467, 468, 469, 473, 495, 508, 521, 541, 570, 576, 592, 608, 682, 728, 738, 823], "ζ = 1/4*": [-339, -141, 44, 66, 79, 97, 111, 137, 149, 149, 155, 202, 202, 213, 221, 232, 234, 252, 271, 278, 288, 295, 299, 308, 318, 354, 358, 361, 373, 385, 398, 402, 408, 426, 431, 442, 456, 461, 465, 468, 473, 489, 489, 505, 519, 559, 560, 576, 602, 607, 696, 709, 766, 820], "ζ = 1/2": [-317, -153, 49, 101, 103, 122, 131, 141, 145, 176, 187, 194, 202, 215, 222, 239, 252, 264, 264, 268, 270, 285, 289, 309, 316, 336, 363, 364, 393, 393, 407, 409, 416, 433, 435, 443, 456, 460, 464, 473, 476, 488, 490, 510, 541, 553, 578, 593, 605, 606, 705, 708, 773, 815]}}, "density_of_states": {"bin_width_cm-1": 50, "percent_of_modes": [1, 4, 6, 7, 8, 10, 10, 9, 11, 8, 6, 6, 2, 1, 3, 2, 2], "percent_imaginary": 3.0}, "mean_frequency_cm-1": null, "zero_point_energy_meV_per_atom": null, "vibrational_entropy_J_per_K_mol_atoms": null, "isochoric_heat_capacity_J_per_K_mol_atoms": null}, "ground_state": {"method": "r²SCAN+U", "program": "our DFT code", "energy_above_hull_meV_per_atom": 10, "magnetic_order": "ferromagnetic", "kind_of_order_is_decided_in_this_method": false}, "notes_on_the_results": {"notes": ["With so small a gap the electrons are smeared by 0.15 eV, as a metal's are, which can put some of them across it.", "The band gap in r²SCAN+U is too small for Born charges, so the LO–TO splitting is left out near Γ, and the top of each band of modes may be too low. So may the highest frequency, and any gap between the bands may be too wide or not be real.", "There are imaginary modes at 6 of the 6 wavevectors that were calculated. The lowest calculated mode is 410i cm⁻¹ at q = (1/2, 1/2, 1/2). It has 85% of its kinetic energy on O and 14% on Ti. O moves furthest. So the crystal, as calculated, would distort at 0 K.", "The sums over the modes don't count as values, since they need every mode to be real. With every imaginary mode, which is 3.0% of all, taken as a real one of the same size, the sums over the zone give a mean frequency of 370 cm⁻¹, a zero-point energy of 68.8 meV per atom, and at 298 K an entropy of 17.9 and a heat capacity of 18.9 J/(K·mol of atoms). The lowest gap in the spectrum runs from 794 to 800 cm⁻¹.", "It's calculated as a metal, without LO–TO splitting, so if the real crystal has a gap, the top of each band of modes may be too low.", "The forces are those of its calculated ferromagnetic order at 0 K.", "The remaining notes are on the crystal's structure and ground state.", "The magnetic order is undecided, since the lowest states are too close to rank with confidence.", "The gap depends on the order: in r²SCAN+U and on the same k-points, another state, with opposed spins and no net moment, has a gap that is 0.09 eV wider."]}, "run_times": {"this_property": ["Our DFT code, r²SCAN+U single point, 152 runs (spin-polarised): from 22 s (18 atoms, 256 k-points) to 3.5 min (36 atoms, 128 k-points) on 16 vCPUs, summing to 4.8 h.", "phonopy, phonon spectrum and thermal properties from given force constants (18 atoms): 2 s on 4 vCPUs (Intel Xeon).", "phonopy, phonon density of states from given force constants (18 atoms): 1 s on 4 vCPUs (Intel Xeon).", "phonopy, phonon dispersion from given force constants (18 atoms): 1 s on 4 vCPUs (Intel Xeon).", "Together these used 77 vCPU-hours."]}}